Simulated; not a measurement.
{"title": "Ligand swap with a co-reactant, on α-cristobalite SiO₂(101) with 4.9 single silanols per nm²: first Ge(OEt)₄ binds at O–H and loses OEt as EtOH; and in this step Sb(SiMe₃)₃ binds to the grafted group, whose OEt leaves with one SiMe₃", "sort": "ligand swap with a co-reactant", "process": "Steps of this sort occur in a co-reactant's half-cycle of atomic layer deposition. These molecules and this surface are one of many combinations that were calculated for comparison, and need not be a working process.", "equation": "O–Ge(OEt)₃* + Sb(SiMe₃)₃ → O–Ge(OEt)₂(Sb(SiMe₃)₂)* + SiMe₃(OEt)", "notation": "A star marks what is bound to the surface. The atoms before a grafted atom count the surface's hydrogens that its ligands have taken, and it may be bonded to more. OEt is ethoxo and SiMe₃ is trimethylsilyl.", "surface": "α-cristobalite SiO₂(101) with 4.9 single silanols per nm², carrying the product of O–H* + Ge(OEt)₄ → O–Ge(OEt)₃* + EtOH. Its Ge atom is bonded to one O of the face's own", "molecules": ["Ge(OEt)₄, tetraethoxygermane", "Sb(SiMe₃)₃, tris(trimethylsilyl)antimony"], "series": [{"series": "on α-cristobalite SiO₂(101) with 4.9 single silanols per nm²: first GeL₄ binds at O–H and loses L as HL; and in this step Sb(SiMe₃)₃ binds to the grafted group, whose L leaves with one SiMe₃", "what_changes": "the ligand L", "here": "OEt"}, {"series": "on α-cristobalite SiO₂(101) with 4.9 single silanols per nm²: first Ge(OEt)₄ binds at O–H and loses OEt as EtOH; and in this step a molecule binds to the grafted group, whose OEt leaves with one SiMe₃", "what_changes": "the molecule", "here": "Sb(SiMe₃)₃"}], "method": {"slab": "The slab was cut from the bulk crystal, with two sheets of tetrahedra. Its lowest layers are held at the bulk's places, and their cut bonds are capped with H. Its top was annealed with the learned potential PET-MAD-S 1.6, and r²SCAN+rVV10 then chose among several forms. The cell has r²SCAN+rVV10's own lattice constants. For this record DFT relaxed all but the 40 held atoms of the slab's 136 (GeSi₃₂C₆H₃₀O₆₇), in a periodic cell of 12.86 by 12.86 Å at 99° (1.63 nm²) that is 30 Å high.", "dft": "Plane-wave PAW DFT in our DFT code, with a cutoff of 540 eV (around which the plane waves fade out), the Γ point alone, Gaussian smearing of 0.01 eV and a dipole correction. Each gas is one molecule in a box, at the same cutoff. Structures were converged on r²SCAN+rVV10's own forces, to 0.03 eV/Å unless a doubt says otherwise, by our optimiser, in which a learned potential only chooses the next point. Each energy is then a single point with a search for lower electronic states, magnetic ones included. The values in HSE06-D3(BJ), rev-vdW-DF2, RPBE and ωB97M-V are such single points on r²SCAN+rVV10's structures, and not those methods' own minima or saddles. RPBE has no dispersion term, so can put a state that dispersion binds, as it does a large adsorbed molecule, far too high.", "search": "Paths were searched with the potential PET-MAD (PET-MAD-S 1.6, learned from r²SCAN without spin), with D3(BJ) added. From 3 choices of reacting atoms it relaxed 287 poses with the bonds half made, tried to climb from 33 of them to saddles, and drove the bonds from 20 other starts, and found 29 paths, repeats included. A second learned potential made 186 further searches for saddles and relaxed 200 poses of the adsorbed gas. 9 of the lowest paths were then tried in DFT. The record gives one that runs downhill from the gas if there is one, and otherwise the lowest, preferring those without side reactions. Each saddle has a negative curvature in DFT, and was followed down on both sides. A lower path, or another reaction altogether, may exist. Any barrier between the gas and the path's start wasn't searched for in DFT.", "zero_point_terms": "They are harmonic, from the vibrations of 13 atoms at and around the reacting bonds, with all the others held. Each is for r²SCAN+rVV10's own states, and needn't suit a method whose value is between others. None is given for a value whose free molecule isn't wholly among those atoms.", "warnings": "The optimiser's points go through the program's interface for dynamics, which can warn of a trajectory's energy whenever the search jumps to an unrelated structure. A real change of electronic state at a given structure shows against its single point, and is then listed as a doubt."}, "known_errors": ["This sort of step hasn't been checked against measurements. Where 17 of our saddles' energies from the gas were set against experiments, mostly for small molecules on silicon and metals, r²SCAN+rVV10 was off by 0.38 eV on average (70% of their mean size), and too low in 16. On the same structures the error was 0.30 eV (55%) in rev-vdW-DF2, 0.28 eV (51%) in RPBE.", "In 97 random steps of this kind, searched with one potential, a second search with twice the tries found a path more than 0.1 eV lower, or one with no barrier, in 16, where barriers averaged 0.9 eV. Three slower ones hadn't ended, and neither search can find a mechanism that wasn't among its routes.", "On our structures, mostly of non-metals, VASP's single points repeated 133 of r²SCAN+rVV10's barriers to 0.008 eV on average (1% of their mean size), and 159 reaction energies to 0.012 eV (1%). A finer k-mesh moved such values by under 0.01 eV on average (under 1%), and by 0.17 eV at most.", "Energies are electronic ones, extrapolated to no smearing, with no zero-point, thermal or entropy terms and no spin–orbit coupling. They hold for this slab and coverage, and the slab's size wasn't varied for this case."], "reacting_bonds": {"site_and_mechanism": "through a ring of four atoms", "bonds_to_form": ["Ge112–Sb137", "Si139–O131"], "bonds_to_break": ["Sb137–Si139"], "bonds_free_to_break_or_stay": ["Ge112–O131"]}, "outcome": "One saddle was found on the path.", "values": [{"quantity": "barrier", "definition": "The energy of the saddle less that of the adsorbed complex. The path itself starts 0.22 eV above the latter, and no barrier between those two was calculated.", "eV": {"r²SCAN+rVV10": 1.27, "HSE06-D3(BJ)": 1.4, "rev-vdW-DF2": 1.14, "RPBE": 1.27, "ωB97M-V": 1.39}, "agreement": "The slab's 4 methods with dispersion span 0.26 eV, or 20% of r²SCAN+rVV10's value.", "zero_point_term_to_add_eV": {"r²SCAN+rVV10": -0.03}}, {"quantity": "saddle's energy from the gas", "definition": "The energy of the saddle less that of the reactants apart. It's negative where the saddle lies below the gas's level.", "eV": {"r²SCAN+rVV10": 0.52, "HSE06-D3(BJ)": 0.49, "rev-vdW-DF2": 0.48, "RPBE": 2.08, "ωB97M-V": 0.53}, "agreement": "The slab's 4 methods with dispersion agree on the sign, and span 0.05 eV, or 10% of r²SCAN+rVV10's value. RPBE, without dispersion, has the same sign as r²SCAN+rVV10."}, {"quantity": "reverse barrier", "definition": "The energy of the saddle less that of the path's end.", "eV": {"r²SCAN+rVV10": 2.43, "HSE06-D3(BJ)": 2.47, "rev-vdW-DF2": 2.34, "RPBE": 2.48, "ωB97M-V": 2.52}, "agreement": "The slab's 4 methods with dispersion span 0.18 eV, or 7% of r²SCAN+rVV10's value.", "zero_point_term_to_add_eV": {"r²SCAN+rVV10": -0.04}}, {"quantity": "largest rise", "definition": "Each method's own largest rise from one state to a later one, between the reactants and the products, among the states that it calculated. In r²SCAN+rVV10 it's from the adsorbed complex to the saddle.", "eV": {"r²SCAN+rVV10": 1.27, "HSE06-D3(BJ)": 1.4, "rev-vdW-DF2": 1.14, "RPBE": 2.08, "ωB97M-V": 1.39}, "agreement": "The slab's 4 methods with dispersion span 0.26 eV, or 20% of r²SCAN+rVV10's value.", "zero_point_term_to_add_eV": {"r²SCAN+rVV10": -0.03}}, {"quantity": "adsorption energy", "definition": "The energy of the adsorbed complex less that of the reactants apart. It's negative where the gas binds, before it reacts. Only places near the reacting sites were searched.", "eV": {"r²SCAN+rVV10": -0.75, "HSE06-D3(BJ)": -0.91, "rev-vdW-DF2": -0.66, "RPBE": 0.81, "ωB97M-V": -0.86}, "agreement": "The slab's 4 methods with dispersion agree on the sign, and span 0.25 eV, or 33% of r²SCAN+rVV10's value. RPBE, without dispersion, has the opposite sign to r²SCAN+rVV10."}, {"quantity": "reaction energy", "definition": "The energy of the products apart less that of the reactants apart. It's negative where the step releases energy. The surface after was relaxed from this path's end, and may not be in its lowest form.", "eV": {"r²SCAN+rVV10": -1.08, "HSE06-D3(BJ)": -1.07, "rev-vdW-DF2": -1.09, "RPBE": -0.88, "ωB97M-V": -1.09}, "agreement": "The slab's 4 methods with dispersion agree on the sign, and span 0.02 eV, or 2% of r²SCAN+rVV10's value. RPBE, without dispersion, has the same sign as r²SCAN+rVV10."}, {"quantity": "reaction energy to the lowest product found", "definition": "The same equation's energy, to the lowest product of a separate search over sites and conformers, which a learned potential proposed and DFT relaxed. No path to that product was calculated. This case's series take this value. Its route or site, before it relaxed: through a ring of four atoms. In it Ge112 is bonded to O104, O123, O115 and Sb137; Sb137 is bonded to Si165, Ge112 and Si152.", "eV": {"r²SCAN+rVV10": -1.34, "HSE06-D3(BJ)": -1.37, "rev-vdW-DF2": -1.34, "RPBE": -0.85, "ωB97M-V": -1.38}, "agreement": "The slab's 4 methods with dispersion agree on the sign, and span 0.04 eV, or 3% of r²SCAN+rVV10's value. RPBE, without dispersion, has the same sign as r²SCAN+rVV10."}, {"quantity": "reaction energy before anything leaves", "definition": "The energy of the path's end less that of the reactants apart.", "eV": {"r²SCAN+rVV10": -1.91, "HSE06-D3(BJ)": -1.98, "rev-vdW-DF2": -1.86, "RPBE": -0.4, "ωB97M-V": -1.99}, "agreement": "The slab's 4 methods with dispersion agree on the sign, and span 0.13 eV, or 7% of r²SCAN+rVV10's value. RPBE, without dispersion, has the same sign as r²SCAN+rVV10."}, {"quantity": "desorption energy of what leaves", "definition": "The energy of the products apart less that of the path's end. It includes the surface's relaxation afterwards, and no barrier to it was searched for.", "eV": {"r²SCAN+rVV10": 0.83, "HSE06-D3(BJ)": 0.91, "rev-vdW-DF2": 0.77, "RPBE": -0.47, "ωB97M-V": 0.9}, "agreement": "The slab's 4 methods with dispersion agree on the sign, and span 0.14 eV, or 17% of r²SCAN+rVV10's value. RPBE, without dispersion, has the opposite sign to r²SCAN+rVV10."}], "notes": ["No rate is given, since the barrier or the vibrations that were calculated don't support one."], "states": {"about": "All of these are r²SCAN+rVV10's, unless a key names another method. An atom's number is its place in the cell, and a bonded neighbour is any atom within about 1.3 times the sum of the covalent radii, which at a saddle can be a mere contact. Energies count from the surface before the step, with any arriving gas far away. An imaginary wavenumber is from DFT's curvature along a direction that the optimiser's model gave, so its size is a lower limit. A slab's gap and edges are those of the whole thin slab at its k-points, surface states and underside included, so they aren't the material's own. Where a molecule has no bound empty level, its LUMO is a state of its box. The dipole is the whole cell's, and is positive where its positive end is on top.", "in_order": [{"state": "the surface before the step", "is": "a minimum", "lengths_Å": {"Ge112–O131": 1.74}, "bonded_neighbours_Å": {"Ge112": "O131 1.74, O104 1.75, O115 1.76, O123 1.76", "O131": "C130 1.44, Ge112 1.74"}, "bader_charges_e": {"Ge112": 2.5, "O131": -1.18}, "gap_eV": {"r²SCAN+rVV10": 6.01, "HSE06-D3(BJ)": 7.09}, "band_edges_from_the_vacuum_eV": {"r²SCAN+rVV10": {"highest_filled": -7.24, "lowest_empty": -1.23}, "HSE06-D3(BJ)": {"highest_filled": -8.1, "lowest_empty": -1.01}}, "dipole_e_Å": 0.32}, {"state": "the arriving gas", "is": "a molecule of Si₃SbC₉H₂₇", "lengths_Å": {"Sb137–Si139": 2.58}, "bonded_neighbours_Å": {"Sb137": "Si139 2.58, Si165 2.58, Si152 2.58", "Si139": "C140 1.88, C138 1.88, C141 1.88, Sb137 2.58"}, "bader_charges_e": {"Sb137": -0.41, "Si139": 2.31}, "homo_lumo_gap_eV": {"r²SCAN+rVV10": 4.91, "HSE06-D3(BJ)": 4.94}}, {"state": "the adsorbed complex", "is": "a minimum off the path, the lowest that was found with the gas whole, which may lie at another site", "energy_eV": -0.75, "lengths_Å": {"Sb137–Si139": 2.57, "C154–H111": 2.39, "H173–Si76": 2.97}, "bonded_neighbours_Å": {"Si76": "O65 1.61, O70 1.61, O100 1.62, O52 1.63", "H111": "O107 0.96", "Sb137": "Si139 2.57, Si152 2.58, Si165 2.58", "Si139": "C140 1.88, C138 1.88, C141 1.88, Sb137 2.57", "C154": "H161 1.09, H162 1.09, H163 1.10, Si152 1.88", "H173": "C166 1.09"}, "bader_charges_e": {"Si76": 3.35, "H111": 0.62, "Sb137": -0.35, "Si139": 2.31, "C154": -0.74, "H173": 0.03, "sum over the atoms from the gas": 0.06}, "gap_eV": {"r²SCAN+rVV10": 3.87, "HSE06-D3(BJ)": 4.39}, "dipole_e_Å": 0.48}, {"state": "the path's start", "is": "a minimum", "energy_eV": -0.53, "lengths_Å": {"Ge112–Sb137": 4.29, "Si139–O131": 6.38, "Sb137–Si139": 2.57, "Ge112–O131": 1.74}}, {"state": "the saddle", "is": "a saddle", "energy_eV": 0.52, "lengths_Å": {"Ge112–Sb137": 2.61, "Si139–O131": 2.08, "Sb137–Si139": 2.67, "Ge112–O131": 2.14}, "angles_deg": {"Si139–Sb137–Ge112": 88, "O131–Ge112–Sb137": 72, "Sb137–Si139–O131": 71, "Ge112–O131–Si139": 120}, "imaginary_wavenumber_per_cm": 109, "bonded_neighbours_Å": {"Ge112": "O104 1.79, O115 1.79, O123 1.87, O131 2.14, Sb137 2.61", "O131": "C130 1.44, Si139 2.08, Ge112 2.14", "Sb137": "Si165 2.58, Si152 2.58, Si139 2.67, Ge112 2.61", "Si139": "C141 1.88, C138 1.88, C140 1.93, O131 2.08, Sb137 2.67"}, "bader_charges_e": {"Ge112": 1.98, "O131": -1.27, "Sb137": -0.47, "Si139": 2.67}, "gap_eV": {"r²SCAN+rVV10": 3.65, "HSE06-D3(BJ)": 4.36}, "dipole_e_Å": 0.94}, {"state": "the path's end", "is": "a minimum", "energy_eV": -1.91, "lengths_Å": {"Ge112–Sb137": 2.59, "Si139–O131": 1.67, "Sb137–Si139": 5.47, "Ge112–O131": 5.61}, "bonded_neighbours_Å": {"Ge112": "O104 1.78, O115 1.79, O123 1.79, Sb137 2.59", "O131": "C130 1.44, Si139 1.67", "Sb137": "Si152 2.59, Si165 2.59, Ge112 2.59", "Si139": "O131 1.67, C141 1.86, C138 1.86, C140 1.87"}, "bader_charges_e": {"Ge112": 1.75, "O131": -1.41, "Sb137": -0.24, "Si139": 3.04}, "gap_eV": {"r²SCAN+rVV10": 4.06, "HSE06-D3(BJ)": 4.67}, "dipole_e_Å": 1.05}, {"state": "the surface after the step", "is": "a minimum", "lengths_Å": {"Ge112–Sb137": 2.59}, "bonded_neighbours_Å": {"Ge112": "O104 1.78, O115 1.79, O123 1.79, Sb137 2.59", "Sb137": "Ge112 2.59, Si165 2.60, Si152 2.60"}, "bader_charges_e": {"Ge112": 1.74, "Sb137": -0.23}, "gap_eV": {"r²SCAN+rVV10": 4.2, "HSE06-D3(BJ)": 4.8}, "band_edges_from_the_vacuum_eV": {"r²SCAN+rVV10": {"highest_filled": -5.59, "lowest_empty": -1.39}, "HSE06-D3(BJ)": {"highest_filled": -5.94, "lowest_empty": -1.14}}, "dipole_e_Å": 0.9}, {"state": "the leaving gas", "is": "a molecule of SiC₅H₁₄O", "lengths_Å": {"Si139–O131": 1.65}, "bonded_neighbours_Å": {"O131": "C130 1.42, Si139 1.65", "Si139": "O131 1.65, C141 1.86, C138 1.87, C140 1.87"}, "bader_charges_e": {"O131": -1.42, "Si139": 3.05}, "homo_lumo_gap_eV": {"r²SCAN+rVV10": 6.22, "HSE06-D3(BJ)": 6.65}}]}, "structures": {"about": "Positions in Å of the reacting groups and the atoms that hold them, with the vacuum along +z. The slab is periodic in its plane, so two bonded atoms may be printed a cell apart. The minima and saddles are r²SCAN+rVV10's.", "the path's start": "O104 4.93 11.63 14.23; Ge112 4.06 12.12 15.67; O115 3.33 13.70 15.43; O123 2.76 10.98 15.96; C129 7.06 10.58 16.53; C130 6.62 12.01 16.74; O131 5.20 12.10 17.00; H132 6.77 9.96 17.38; H133 8.14 10.53 16.42; H134 6.62 10.17 15.62; H135 7.09 12.44 17.63; H136 6.89 12.62 15.88; Sb137 1.23 13.71 18.48; C138 2.15 15.54 21.46; Si139 0.92 15.72 20.05; C140 -0.79 15.94 20.78; C141 1.35 17.27 19.07; H142 2.14 16.44 22.09; H143 3.17 15.41 21.09; H144 1.91 14.69 22.10; H145 -1.54 16.15 20.00; H146 -0.80 16.80 21.47; H147 -1.12 15.06 21.33; H148 0.69 17.39 18.21; H149 2.38 17.23 18.70; H150 1.25 18.16 19.70; C151 -1.45 15.41 16.74; Si152 -1.13 13.70 17.45; C153 -2.54 13.29 18.63; C154 -1.14 12.40 16.10; H155 -2.43 15.42 16.23; H156 -1.47 16.17 17.52; H157 -0.68 15.69 16.02; H158 -2.46 12.27 19.01; H159 -2.57 13.97 19.49; H160 -3.49 13.38 18.10; H161 -2.13 12.34 15.62; H162 -0.40 12.58 15.33; H163 -0.93 11.41 16.52; C164 2.56 11.43 20.91; Si165 0.87 11.82 20.19; C166 -0.31 12.19 21.59; C167 0.26 10.32 19.25; H168 2.96 12.28 21.47; H169 2.49 10.58 21.60; H170 3.28 11.18 20.13; H171 -0.40 11.31 22.24; H172 0.04 13.02 22.21; H173 -1.31 12.44 21.23; H174 0.26 9.43 19.89; H175 0.90 10.11 18.39; H176 -0.76 10.45 18.87", "the saddle": "O104 5.03 11.69 14.33; Ge112 4.28 12.15 15.89; O115 3.51 13.76 15.68; O123 2.72 11.17 15.60; C129 8.05 11.71 15.34; C130 7.33 12.97 15.75; O131 6.21 12.71 16.62; H132 8.47 11.18 16.19; H133 8.87 11.95 14.65; H134 7.37 11.04 14.82; H135 8.02 13.64 16.28; H136 6.98 13.51 14.88; Sb137 4.43 11.46 18.40; C138 8.14 12.28 18.70; Si139 6.48 13.16 18.62; C140 6.12 13.35 20.51; C141 6.48 14.99 18.19; H142 8.61 12.50 19.66; H143 8.84 12.56 17.91; H144 8.01 11.20 18.64; H145 5.15 13.82 20.69; H146 6.88 13.98 20.99; H147 6.11 12.38 21.01; H148 5.45 15.36 18.23; H149 6.88 15.25 17.21; H150 7.04 15.53 18.96; C151 2.07 14.01 18.98; Si152 2.17 12.19 19.40; C153 2.26 11.91 21.24; C154 0.76 11.26 18.63; H155 1.13 14.42 19.35; H156 2.89 14.57 19.43; H157 2.11 14.16 17.90; H158 2.34 10.85 21.48; H159 3.11 12.43 21.69; H160 1.34 12.28 21.72; H161 -0.19 11.66 19.01; H162 0.77 11.36 17.55; H163 0.79 10.19 18.88; C164 6.25 8.50 17.35; Si165 5.16 9.02 18.77; C166 6.10 9.03 20.39; C167 3.65 7.93 18.92; H168 7.04 9.23 17.15; H169 6.73 7.55 17.60; H170 5.67 8.36 16.44; H171 6.44 8.02 20.63; H172 6.97 9.68 20.34; H173 5.47 9.38 21.22; H174 3.96 6.90 19.12; H175 3.06 7.92 18.00; H176 3.00 8.25 19.74", "the path's end": "O104 4.93 11.72 14.35; Ge112 4.00 12.15 15.80; O115 3.17 13.70 15.48; O123 2.62 11.01 15.79; C129 8.13 14.15 15.90; C130 8.52 15.56 15.55; O131 7.51 16.52 15.93; H132 7.97 14.04 16.98; H133 8.92 13.47 15.59; H134 7.21 13.86 15.39; H135 9.47 15.83 16.03; H136 8.65 15.66 14.47; Sb137 5.32 12.43 18.02; C138 9.29 17.80 17.82; Si139 7.53 17.39 17.35; C140 6.70 16.41 18.70; C141 6.58 18.94 17.00; H142 9.29 18.51 18.65; H143 9.81 18.25 16.98; H144 9.85 16.92 18.15; H145 5.67 16.15 18.42; H146 6.65 16.98 19.63; H147 7.22 15.47 18.92; H148 5.61 18.74 16.53; H149 7.13 19.61 16.34; H150 6.38 19.49 17.93; C151 2.16 13.63 19.20; Si152 3.22 12.11 19.49; C153 3.87 12.11 21.25; C154 2.21 10.58 19.17; H155 1.26 13.58 19.82; H156 2.69 14.54 19.44; H157 1.84 13.69 18.15; H158 4.50 11.24 21.44; H159 4.45 13.01 21.47; H160 3.03 12.07 21.96; H161 1.38 10.54 19.89; H162 1.79 10.61 18.17; H163 2.79 9.66 19.28; C164 6.95 9.74 16.30; Si165 6.52 10.13 18.06; C166 8.07 10.44 19.07; C167 5.57 8.73 18.87; H168 7.53 10.55 15.84; H169 7.55 8.83 16.24; H170 6.06 9.61 15.69; H171 8.69 9.54 19.08; H172 8.67 11.25 18.63; H173 7.85 10.72 20.10; H174 6.23 7.86 18.93; H175 4.69 8.44 18.29; H176 5.25 8.98 19.88"}, "run_times": ["search for the lowest product with the learned potential PET-MAD and D3(BJ), 2 runs (145 to 176 atoms): 729 s each on 16 vCPUs (Intel Xeon).", "first guesses at the step's saddles with the learned potential PET-MAD and D3(BJ), 2 runs (145 to 176 atoms): 567 to 703 s each on 16 vCPUs (AMD EPYC, Intel Xeon).", "relaxations with a learned potential, and not DFT, 3 runs (136 to 176 atoms): 35 to 94 s each on one shared H100.", "checks of the proposed structures with the learned potential PET-MAD and D3(BJ), 3 runs (145 to 176 atoms): 76 to 432 s each on 8 vCPUs (AMD EPYC, Intel Xeon).", "r²SCAN+rVV10 relaxation in our DFT code, with the learned potential PET-MAD choosing the steps, 15 runs (112 to 176 atoms): 32 to 232 s each on 16 vCPUs (AMD EPYC, Intel Xeon).", "r²SCAN+rVV10 single point in our DFT code, with a search for lower electronic states, 18 runs (112 to 176 atoms): 43 to 178 s each on 16 vCPUs (AMD EPYC, Intel Xeon).", "r²SCAN+rVV10 relaxation of a molecule in our DFT code, with the learned potential PET-MAD choosing the steps, 2 runs (33 to 40 atoms): 32 to 75 s each on 16 vCPUs (AMD EPYC).", "r²SCAN+rVV10 single point of a molecule in our DFT code, with a search for lower electronic states, 2 runs (33 to 40 atoms): 40 to 91 s each on 16 vCPUs (AMD EPYC, Intel Xeon).", "search for the step's paths with the learned potential PET-MAD and D3(BJ) (176 atoms): 10,889 s on 16 vCPUs (AMD EPYC).", "searches for saddles and their ends with a learned potential, and not DFT, 3 runs (176 atoms): 53 to 583 s each on one shared H100.", "turning groups about their bonds, with no energies: 5 s on 4 vCPUs (AMD EPYC).", "r²SCAN+rVV10 search for saddles and their ends in our DFT code, with the learned potential PET-MAD choosing the steps (176 atoms): 2,813 s on 16 vCPUs (Intel Xeon).", "r²SCAN+rVV10 relaxation of a molecule in our DFT code, with the learned potential PET-MAD choosing the steps (21 atoms): 85 s on 8 vCPUs (Intel Xeon).", "r²SCAN+rVV10 single point of a molecule in our DFT code, with a search for lower electronic states (21 atoms): 61 s on 8 vCPUs (AMD EPYC 9755).", "rev-vdW-DF2 single point in our DFT code, with a search for lower electronic states, 2 runs (136 to 155 atoms): 75 to 139 s each on 16 vCPUs (AMD EPYC, Intel Xeon).", "RPBE single point in our DFT code, with a search for lower electronic states, 2 runs (136 to 155 atoms): 38 to 166 s each on 16 vCPUs (AMD EPYC, Intel Xeon).", "HSE06-D3(BJ) single point in our DFT code, with a search for lower electronic states, 2 runs (136 to 155 atoms): 15 to 16 s each on one H100.", "ωB97M-V single point in our DFT code, with a search for lower electronic states, 2 runs (136 to 155 atoms): 30 to 41 s each on one H100.", "rev-vdW-DF2 single point of a molecule in our DFT code, with a search for lower electronic states (40 atoms): 25 s on 16 vCPUs (AMD EPYC).", "RPBE single point of a molecule in our DFT code, with a search for lower electronic states (40 atoms): 51 s on 16 vCPUs (Intel Xeon).", "HSE06-D3(BJ) single point of a molecule in our DFT code, with a search for lower electronic states (40 atoms): 102 s on 16 vCPUs (AMD EPYC).", "ωB97M-V single point of a molecule in our DFT code, with a search for lower electronic states (40 atoms): 185 s on 16 vCPUs (AMD EPYC).", "rev-vdW-DF2 single point of a molecule in our DFT code, with a search for lower electronic states (21 atoms): 46 s on 8 vCPUs (AMD EPYC 9755).", "RPBE single point of a molecule in our DFT code, with a search for lower electronic states (21 atoms): 19 s on 8 vCPUs (AMD EPYC 9755).", "HSE06-D3(BJ) single point of a molecule in our DFT code, with a search for lower electronic states (21 atoms): 14 s on one H100.", "ωB97M-V single point of a molecule in our DFT code, with a search for lower electronic states (21 atoms): 16 s on one H100.", "rev-vdW-DF2 single points on 4 structures in our DFT code, with a search for lower electronic states (176 atoms): 212 s on 16 vCPUs (AMD EPYC).", "RPBE single points on 4 structures in our DFT code, with a search for lower electronic states (176 atoms): 214 s on 16 vCPUs (AMD EPYC).", "HSE06-D3(BJ) single points on 4 structures in our DFT code, with a search for lower electronic states (176 atoms): 68 s on one H100.", "ωB97M-V single points on 4 structures in our DFT code, with a search for lower electronic states (176 atoms): 177 s on one H100.", "r²SCAN+rVV10 force constants by finite differences in our DFT code, 6 runs (40 to 176 atoms): 293 to 1,908 s each on 16 vCPUs (AMD EPYC, Intel Xeon).", "r²SCAN+rVV10 force constants by finite differences in our DFT code (21 atoms): 366 s on 8 vCPUs (AMD EPYC 9755)."]}